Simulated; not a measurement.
{"formula": "NaPrTe2", "space_group": "Fd-3m", "property": "point defect", "of": {"defect": "Zr on Pr's site"}, "method": {"name": "DD-RSH-CAM supercell at one k-point, with the atoms held where r²SCAN+rVV10 left them after a search in PBEsol, and corrected for its size", "program": "VASP 6.6.1, with our DFT code for the band gap and the permittivities, and pydefect 0.10.1 for the correction", "known_error": "Seventeen donors' levels were 0.19 eV from measured ones on average, but the six deeper than 0.1 eV were 0.4 off and the worst 1.7."}, "notes": ["Charges from +1 to −1 were calculated, in a supercell of 64 atoms whose images lie 12.9 Å apart. There, at one mean-value k-point, away from Γ, VASP relaxed eleven defect structures with PBEsol, and then, with r²SCAN+rVV10, the best at each charge that the defect held. A relaxation stops, often at its first step in the second functional, once it is predicted to gain under 4 meV more in the first or 8 meV in the second, and that gain is counted. One that runs out of steps may have up to 50 meV left. The size correction (after Kumagai and Oba) uses a static permittivity of 15.7.", "Where Zr has a partly filled d or f shell, its levels are less sure, since its structures and spins come from semilocal functionals, and a hybrid too can misplace such a shell.", "Only the nearest neighbours are listed, so longer bonds may be left out.", "The remaining notes are on the crystal's structure and ground state.", "Pr is calculated as trivalent, with its 4f electrons held in the core, so their moment and levels are left out. Its PAW file is pslibrary's, regenerated with an added f projector that was set by agreement with VASP.", "The gap in r²SCAN+rVV10 is typically 20 to 30% too narrow, by our tests.", "With spin–orbit coupling a gap in r²SCAN+rVV10 is usually too narrow, so it needn't be nearer the real one than the gap without.", "The ground state's values with spin–orbit coupling are our DFT code's without it, plus the changes that VASP finds in r²SCAN, since our DFT code can't add it with our PAW files that hold 4f electrons in the core."], "caution": "The crystal's structure or ground state is in some doubt; see the notes after the results.", "values": {"host_band_gap_eV": 1.86, "stable_charges": [1, 0], "further_charges_may_be_stable": true, "transition_levels": [{"charges": "+1/0", "above_valence_band_eV": 1.44, "below_conduction_band_eV": 0.42}]}, "structure": {"origin_choice": 2, "cell": {"a": 12.869}, "sites": [["Na", "16c", 0, 0, 0], ["Pr", "16d", 0.5, 0.5, 0.5], ["Te", "32e", 0.2516, 0.2516, 0.2516]], "relaxed_in": "r²SCAN+rVV10", "starting_structure": "a measured one from the Crystallography Open Database"}, "ground_state": {"method": "r²SCAN+rVV10", "program": "our DFT code", "energy_above_hull_meV_per_atom": 0, "magnetic_order_without_4f_moments": "none"}, "notes_on_the_results": {"notes": ["VASP then ran DD-RSH-CAM on four of the defect's structures and on the perfect cell, with the atoms held. Those are the states that were stable in r²SCAN or might become so, with any other spin that lay lowest in PBEsol but that neither of the two could hold, and the hybrid hasn't tested any other charge. The valence-band top is the perfect cell's highest level, moved by r²SCAN's step from its k-point to the true top, and the gap of 1.9 eV is DD-RSH-CAM's by our DFT code. These values leave out spin–orbit coupling, which narrows the ground state's gap by 0.29 eV. The 4f electrons of Pr are held in the core, so any band edge, level or trapping that they would bring is left out. DD-RSH-CAM's share of exact exchange falls from 100% at short range to 14% at long range, which is the inverse of the crystal's electronic permittivity, and is half way between at 0.4 Å.", "As the Fermi level rises through the gap, the defect's charge goes from +1 to 0. (+1/0) lies 1.44 eV above the valence-band top and 0.42 eV below the conduction-band bottom. No negative state was found to be stable in the gap (but no starting structure put a second electron into the first one's distortion).", "Counting from the valence-band top, the study from r²SCAN+rVV10's energies, in HSE06's gap of 1.6 eV, has (+1/0) at 1.36 eV. That puts (+1/0) 0.26 eV below HSE06's conduction-band bottom. That study's energy at a charge of 0 isn't plain r²SCAN's, whose self-interaction tends to spread a carrier. The trapped electron's energy is taken from its orbital, as calculated in the same structure without that carrier.", "At a charge of +1, it has 6 Te at 2.97 Å, where Pr had 6 Te at 3.20 Å. At a charge of 0, with one unpaired electron and 82% of the atoms' spin on one Zr, it has 6 Te at 3.02 Å, where Pr had 6 Te at 3.20 Å.", "The remaining notes are on the crystal's structure and ground state.", "The ground state's band edges weren't searched for again with spin–orbit coupling, so its gap with that may be too wide."]}, "run_times": {"this_property": ["Our DFT code, r²SCAN DFPT permittivity and Born charges with their ground state (16 atoms, 4×4×4 k-mesh, 6×6×6 k-mesh for the field's response in a reduced basis): 5.9 min on 16 vCPUs (AMD EPYC).", "Our DFT code, RPA@r²SCAN dielectric matrix at one q-point with its ground state (16 atoms, 1 k-point, 2,223 empty bands, 100 eV screening cutoff): 1.7 min on 16 vCPUs (Intel Xeon).", "Our DFT code, DD-RSH-CAM single point (16 atoms, 3×3×3 k-mesh): 62 s on 16 vCPUs (Intel Xeon).", "Our DFT code, r²SCAN single point, 2 runs (16 atoms): 5 s (16 k-points) and 10 s (4×4×4 k-mesh) on 4 vCPUs.", "Our DFT code, r²SCAN single point with band energies, 3 runs (16 atoms): from 9 s (16 k-points, bands at 2 k-points) to 35 s (16 k-points, bands at 22 k-points) on 4 vCPUs (Intel Xeon), summing to 59 s.", "Our DFT code, HSE06 single point (16 atoms, 3×3×3 k-mesh): 66 s on 16 vCPUs (Intel Xeon).", "Our DFT code, r²SCAN DFPT Γ-point phonons, permittivity and Born charges with their ground state (16 atoms, 4×4×4 k-mesh, 6×6×6 k-mesh for the field's response in a reduced basis): 2.1 min on one H100 GPU.", "pydefect, finite-size charge corrections, 17 runs: 2 to 3 s each on 4 vCPUs, summing to 35 s.", "Its runs, timed or not, include those on the perfect crystal, and the semilocal search for the defect's structures."]}}